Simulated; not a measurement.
{"reaction": "[Zn(iPr)2]2 → 2 Zn(iPr)2", "what": "Splitting the dimer of diisopropylzinc, in the gas", "ligands": {"iPr": "isopropyl"}, "about": "Each species is calculated as one uncharged molecule in vacuum, in its lowest form found, whatever its form in a real solid, liquid or vapour. Molecules are chosen to fill series, and some have never been made.", "series": ["Splitting the dimer of ZnZ2, in the gas"], "method": {"program": "The DFT code, in Gaussian basis sets, with all electrons and scalar relativity (X2C).", "structures": "Shapes, conformers and spins were searched with the learned potential OrbMol-v2. The lowest few of each spin were then relaxed in PBE0-D3(BJ), which also gave the harmonic vibrations. That used x2c-TZVPPall on C and H, and the energies' basis on other atoms.", "energies": "Single points on those structures, each with a search for lower electronic states, in x2c-TZVPPall (quadruple zeta from K on) with added diffuse functions, and with no counterpoise correction. Open shells are unrestricted, and so is a singlet where that lowers it. Each species has the spin that is lowest in ωB97M-V, which is the main method. ωB97M(2) is a double hybrid.", "CCSD(T)": "On restricted Hartree–Fock orbitals, in x2c-TZVPPall, plus MP2's change on going to x2c-QZVPPall with added diffuse functions. Hf to Hg instead have cc-pwCVTZ-PP and cc-pwCVQZ-PP, with core potentials. The valence is correlated, with any shells just under it, and the rest is frozen. It isn't extrapolated to a complete basis.", "thermal_terms": "An ideal gas at 1 bar, of rigid rotors with PBE0-D3(BJ)'s unscaled harmonic vibrations. The entropy of modes under about 100 cm⁻¹ is damped by Grimme's formula. Only one conformer counts, so entropies and free energies of floppy molecules are rough. All the methods share these terms, and the spin–orbit shift.", "charges_and_bond_orders": "Intrinsic charges and spin populations come from the DFT code's own form of intrinsic atomic orbitals, and bond orders are Wiberg–Mayer indices in similar orbitals.", "spin_orbit_coupling": "Only degenerate radicals' first-order lowering is counted, from their PBE0 orbitals, or for a free atom from the DFT code's built-in PBE atom."}, "check_against_measurements": "This reaction counts as unchecked, as the check had too few cases like it. On 20 measured enthalpies of splitting dimers (halides of Li, Na, K, Al, Ga, In, Sn and Fe, and Al2Me6), ωB97M-V is off by a mean of 5 kJ/mol (3.1%), and passes the marks that were set beforehand.", "check_of_the_search": "Of 139 random reactions that were searched again, with 2.5 times the effort and other random starts, 0 of 263 species and 2 of 32 saddles came out over 4 kJ/mol lower. The largest fall in a barrier was 41 kJ/mol (13%). The reaction enthalpies moved by a mean of 0.1 kJ/mol (0.04%). That leaves out 1 whose repeat hadn't ended.", "products_less_reactants": {"enthalpy_at_298_K_kJ_per_mol": {"ωB97M-V": 32.3, "PBE0-D3(BJ)": 30.8, "r²SCAN-D4": 36.8, "ωB97M(2)": 33.4, "CCSD(T)": 42.2}, "agreement": "The 5 values agree on its sign. They span 11 kJ/mol, or 35% of ωB97M-V's.", "its_parts_kJ_per_mol": {"ωB97M-V electronic energy": 37.5, "spin–orbit shift": 0.0, "PBE0-D3(BJ) zero-point energy": -3.5, "heating to 298 K": -1.7}, "PBE0-D3(BJ)_entropy_at_298_K_J_per_mol_K": 190, "ωB97M-V_Gibbs_energy_at_1_bar_kJ_per_mol": {"298 K": -24, "500 K": -66, "700 K": -107}, "D3(BJ)_dispersion's_part_of_PBE0's_value_kJ_per_mol": 36.9}, "ceilings_on_the_rate": {"method": "A rough ceiling, as no path was searched: the equilibrium constant, times the rate at which the two products would rejoin if every collision of hard spheres 5 Å across did so, and at most kT/h. A barrier to rejoining, a change of spin or the need to line up makes the real rate lower, perhaps by powers of ten. It's the forward rate alone, in the high-pressure limit, so a small molecule at a reactor's pressure can be far slower, and a surface far faster. The rates aren't checked against measurements, and an error of 10 kJ/mol changes one 8-fold at 300 °C. The methods share their entropies, whose error can be tenfold too, and isn't in the spread.", "200 °C": "In every method it's at the cap that kT/h sets, 10^13.0 per s, so the energies don't limit it.", "300 °C": "In every method it's at the cap that kT/h sets, 10^13.1 per s, so the energies don't limit it.", "400 °C": "In every method it's at the cap that kT/h sets, 10^13.1 per s, so the energies don't limit it."}, "species": [{"species": "[Zn(iPr)2]2", "name": "diisopropylzinc dimer", "formula": "C12H28Zn2", "spin": "singlet", "starts_relaxed": {"by the learned potential": 56, "by DFT, until clearly higher": 3}, "in_PBE0-D3(BJ)": {"bonds_to_the_centre": [{"ligand": "iPr", "count": 4, "distances_Å": {"Zn–C": 1.966}, "bond_order": 0.52, "relaxed_force_constant_N_per_m": 194, "ligand's_intrinsic_charge_e": -0.56}], "angles_degrees": {"C–Zn–C": [176]}, "distance_between_the_centres_Å": 2.872, "bond_order_between_the_centres": 0.0, "centre's_charge_e": {"intrinsic": 1.11, "Bader": 0.78}, "dipole_moment_D": 0.1, "highest_filled_level_eV": -6.26, "orbital_gap_eV": 5.59, "zero_point_energy_kJ_per_mol": 975.3, "entropy_at_298_K_J_per_mol_K": 669, "strongest_harmonic_infrared_bands_[cm⁻¹,km/mol]": [[553, 46], [3003, 502], [3009, 79], [3068, 277], [3097, 207]], "atoms_Å": "Zn 0.000 0.000 0.000; C -2.076 1.013 -1.691; C -1.325 1.391 -0.415; C -0.735 2.792 -0.531; H -2.565 0.039 -1.618; H -1.407 0.977 -2.557; H -2.854 1.751 -1.925; H -2.053 1.399 0.406; H 0.031 2.847 -1.310; H -1.508 3.524 -0.797; H -0.276 3.128 0.401; C 1.083 -2.575 -0.709; C 1.320 -1.426 0.267; C 1.422 -1.953 1.694; H 1.082 -2.248 -1.751; H 1.860 -3.345 -0.611; H 0.126 -3.072 -0.525; H 2.280 -0.958 0.015; H 2.202 -2.721 1.777; H 1.672 -1.169 2.414; H 0.489 -2.419 2.025; Zn -0.656 0.423 2.764; C 1.896 1.820 2.103; C 0.702 1.813 3.047; C 1.176 1.764 4.500; H 1.606 1.943 1.056; H 2.479 0.898 2.174; H 2.579 2.645 2.340; H 0.155 2.754 2.903; H 1.714 0.837 4.717; H 1.867 2.588 4.718; H 0.352 1.836 5.215; C -2.405 -1.595 1.449; C -2.116 -0.889 2.767; C -3.388 -0.237 3.306; H -1.533 -2.123 1.053; H -3.202 -2.340 1.564; H -2.745 -0.891 0.683; H -1.792 -1.649 3.490; H -4.200 -0.968 3.401; H -3.244 0.215 4.291; H -3.750 0.550 2.637"}}, {"species": "Zn(iPr)2", "name": "diisopropylzinc", "formula": "C6H14Zn", "spin": "singlet", "starts_relaxed": {"by the learned potential": 32, "by DFT, until clearly higher": 3}, "in_PBE0-D3(BJ)": {"bonds_to_the_centre": [{"ligand": "iPr", "count": 2, "distances_Å": {"Zn–C": 1.955}, "bond_order": 0.52, "relaxed_force_constant_N_per_m": 205, "ligand's_intrinsic_charge_e": -0.56}], "angles_degrees": {"C–Zn–C": [180]}, "centre's_charge_e": {"intrinsic": 1.12, "Bader": 0.79}, "dipole_moment_D": 0.3, "highest_filled_level_eV": -6.17, "orbital_gap_eV": 5.81, "zero_point_energy_kJ_per_mol": 485.9, "entropy_at_298_K_J_per_mol_K": 429, "strongest_harmonic_infrared_bands_[cm⁻¹,km/mol]": [[553, 29], [3002, 271], [3011, 36], [3067, 134], [3098, 134]], "atoms_Å": "Zn 0.000 0.000 0.000; C -1.048 1.700 -2.101; C -1.489 0.937 -0.854; C -2.650 0.000 -1.178; H -1.888 2.248 -2.547; H -0.666 1.027 -2.874; H -0.263 2.430 -1.889; H -1.843 1.670 -0.119; H -2.361 -0.771 -1.899; H -3.489 0.550 -1.626; H -3.035 -0.511 -0.293; C 2.189 -1.896 -0.121; C 1.487 -0.946 0.846; C 1.055 -1.684 2.111; H 3.040 -2.395 0.362; H 2.574 -1.384 -1.006; H 1.518 -2.687 -0.469; H 2.207 -0.171 1.138; H 0.319 -2.463 1.893; H 0.611 -1.017 2.854; H 1.908 -2.182 2.589"}}], "notes_on_the_results": {"remarks": ["The lowest dimer found is a loose pair, with no bonded bridge."]}, "run_times": ["search over shapes, conformers and spins, with the learned potential OrbMol-v2, 2 runs (21 to 42 atoms): 79 to 601 s each on 4 vCPUs (AMD EPYC).", "PBE0-D3(BJ) relaxations and vibrations, in the DFT code (42 atoms): 2,298 s on 16 vCPUs (Intel Xeon).", "single points in four functionals, with PBE0's charges and bond orders, in the DFT code (42 atoms): 653 s on 16 vCPUs (Intel Xeon).", "PBE0-D3(BJ) relaxations and vibrations, in the DFT code (21 atoms): 136 s on 8 vCPUs (AMD EPYC).", "single points in four functionals, with PBE0's charges and bond orders, in the DFT code (21 atoms): 87 s on 8 vCPUs (AMD EPYC).", "CCSD(T) in a triple-zeta basis, and MP2 in a quadruple-zeta one, in the DFT code (42 atoms): 190 s on one H200.", "CCSD(T) in a triple-zeta basis, and MP2 in a quadruple-zeta one, in the DFT code (21 atoms): 655 s on 16 vCPUs (AMD EPYC)."]}